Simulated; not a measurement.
{"formula": "Ba2CoWO6", "space_group": "Fm-3m", "property": "relaxed structure and ground state", "method": {"name": "revPBE+D3", "program": "dft", "in_general": "The crystal is relaxed with density functional theory in a plane-wave PAW code, using revPBE+D3, with spin. That is revPBE, a GGA functional, with the D3(BJ) correction for dispersion forces. DFT starts from a learned potential's guess (PET-MAD or PET-OMat) where that lies near the starting structure, and from the starting structure too where the guess goes far. A few collinear magnetic orders are tried wherever a moment survives, and the relaxation keeps the starting symmetry unless such an order lowers it. All this is at 0 K, for perfectly ordered crystals, without zero-point energy, spin–orbit coupling or a Hubbard U."}, "caution": "Some of these results are doubtful; see the notes after them.", "values": {"volume_Å3_per_atom": 13.34, "density_g_per_cm3": 7.64, "formation_energy_eV_per_atom": -2.282, "band_gap_eV": 0.15, "least_direct_gap_eV": 0.53, "magnetic_order": "antiferromagnetic", "net_spin_moment_μB_per_formula_unit": 0.0, "largest_atomic_spin_moment_μB": 2.51}, "structure": {"cell": {"a": 8.11}, "sites": [["Ba", "8c", 0.25, 0.25, 0.25], ["Co", "4a", 0, 0, 0], ["W", "4b", 0.5, 0.5, 0.5], ["O", "24e", 0.2606, 0, 0]], "relaxed_in": "revPBE+D3", "starting_structure": "a measured one from the Crystallography Open Database", "before_relaxation": {"space_group": "Fm-3m", "cell": {"a": 8.108}, "sites": [["Ba", "8c", 0.25, 0.25, 0.25], ["Co", "4a", 0, 0, 0], ["W", "4b", 0.5, 0.5, 0.5], ["O", "24e", 0.2625, 0, 0]]}}, "measured": ["Measured at an unlisted temperature: a = 8.108 Å (Martínez-Lope et al., European Journal of Inorganic Chemistry, page 2463, 2002; COD 4031514). The relaxed volume is 0.1% larger. In the measured cell, the relaxed fractional coordinates put every atom within 0.02 Å of its measured place."], "notes_on_the_results": {"notes": ["Relaxed Ba₂CoWO₆: space group Fm-3m, 10 atoms in the primitive cell, 13.34 Å³ per atom, 7.64 g/cm³", "Neighbours: Ba has 12 O at 2.87 Å [BaO₁₂ cuboctahedron]. Co has 6 O at 2.11 Å [CoO₆ octahedron]. W has 6 O at 1.94 Å [WO₆ octahedron]. O has 1 W at 1.94 Å, 1 Co at 2.11 Å (W–O–Co 180°) and 4 Ba at 2.87 Å. The shortest Ba–Co distance is 3.51 Å and Ba–W 3.51 Å.", "Formation energy: −2.282 eV per atom, from bcc Ba (space group Im-3m), ferromagnetic hcp Co (space group P6_3/mmc), bcc W (space group Im-3m) and O₂ molecules.", "Magnetism: antiferromagnetic, with no net moment. Spins are opposed in half of the Co–Co pairs at 5.73 Å and in all at 8.11 Å. The spins form alternating (111) layers, 4.7 Å apart. The moments within atomic spheres, whose radii are about 0.4 of each atom's shortest bond and so grow with it, are Co ±2.51, O ±0.05 μB.", "This is the lowest state found from eight collinear starts. On the structure to which parallel spins first relaxed, rougher runs with fewer k-points give the states these energies in meV per Co, by the share of Co–Co pairs that are opposed: this order (half at 5.72 Å), −49; parallel, 0; 2/3 at 5.72 Å, +58; no moments, +768. With each relaxed and with the full k-points, this state lies 16.5 meV per Co below parallel spins.", "Parallel spins gain 37 meV per Co on leaving the crystal's symmetry, under which the electrons share a degenerate level's orbitals equally. That comes from filling some of those orbitals rather than others, together with the distortion, and mostly from the filling if the atoms hardly move. The comparison of the orders allows for it.", "This order strains the crystal by up to 0.3%, which is averaged out in the structure above.", "The list is from before parallel spins gained 37 meV per Co, so its differences hold much of that gain, and aren't couplings of the spins.", "Band gap (revPBE+D3): 0.15 eV, indirect. The least direct gap is 0.53 eV. That is in the zone of the magnetic cell, which is twice as large as the crystal's primitive cell and folds its bands."]}, "run_times": {"this_calculation": ["revPBE+D3 single point, 13 runs: from 1 s (10 atoms, 5×5×5 k-mesh, light settings) to 62 s (20 atoms, 196 k-points, spin-polarised) on 4 vCPUs (AMD EPYC), summing to 3.3 min.", "revPBE+D3 single point, 2 runs (20 atoms, spin-polarised): 13 s (64 k-points, light settings) and 98 s (392 k-points) on 16 vCPUs (AMD EPYC).", "revPBE+D3 relaxation (10 atoms, 7×7×7 k-mesh, spin-polarised, 5 steps): 17 s on 4 vCPUs (AMD EPYC).", "revPBE+D3 relaxation, 3 runs (spin-polarised): from 28 s (10 atoms, 7×7×7 k-mesh, 7 steps) to 5.2 min (20 atoms, 64 k-points, 7 steps) on 16 vCPUs, summing to 6.1 min.", "revPBE+D3 relaxation, with its SCF unconverged (20 atoms, 64 k-points, spin-polarised): 22 s on 16 vCPUs (AMD EPYC).", "revPBE+D3 single point with band energies, 2 runs (20 atoms, 196 k-points, spin-polarised): 20 s (bands at 27 k-points) and 43 s (bands at 69 k-points) on 16 vCPUs.", "s-dftd3, D3 dispersion energies at several volumes (10 atoms): 1 s on 4 vCPUs (AMD EPYC).", "Together these used 2.7 vCPU-hours."]}}